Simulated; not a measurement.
{"formula": "Ba2SnSb2", "space_group": "Cmc2_1", "property": "relaxed structure and formation energy", "method": {"name": "r²SCAN+rVV10", "program": "dft", "known_error": "On compounds with a large volume per atom in our tests, it missed measured formation enthalpies by 0.06 eV per atom and volumes by 1.7% on average. Its competing phases and elements may have used one too. Put on one zero, their energies agreed within 0.13 meV per atom in nine of ten, but about one magnetic run in fifty ended in another state."}, "notes": ["A learned potential took the relaxation's first steps, and DFT finished it. No distortion of lower symmetry was looked for, except any that an order of spins or orbitals brings, so the crystal may be unstable against one.", "The values with spin–orbit coupling rest on a further run, with no atom moved. All the others leave it out.", "The hull is built from a list of measured and predicted phases of these elements, in the same method. Most of those were relaxed by a learned potential and then loosely by DFT, which in a few left the potential's cell as it was.", "A label such as Ba1 counts that element's sites, in the structure's order.", "The formation energy is relative to bcc Ba, grey Sn and rhombohedral Sb.", "Our list of phases has no other structure of this formula, so none was compared."], "caution": "Some of these results are doubtful; see the notes after them.", "structure": {"cell": {"a": 4.597, "b": 22.332, "c": 7.39}, "sites": [["Ba", "4a", 0, 0.033, 0], ["Ba", "4a", 0, 0.1961, 0.3163], ["Sn", "4a", 0, 0.3924, 0.2031], ["Sb", "4a", 0, 0.1843, 0.7979], ["Sb", "4a", 0, 0.4197, 0.8265]], "relaxed_in": "r²SCAN+rVV10", "before_relaxation": {"source": "a calculated one from the Alexandria database", "space_group": "Cmc2_1", "cell": {"a": 4.681, "b": 22.44, "c": 7.516}, "sites": [["Ba", "4a", 0, 0.0348, 0], ["Ba", "4a", 0, 0.1954, 0.3216], ["Sn", "4a", 0, 0.3923, 0.2035], ["Sb", "4a", 0, 0.1849, 0.7989], ["Sb", "4a", 0, 0.4212, 0.8283]]}}, "values": {"formation_energy_eV_per_atom": -0.995, "energy_above_hull_meV_per_atom": 3, "cohesive_energy_eV_per_atom": 3.7, "band_gap_eV": 0.24, "gap_is_direct": false, "least_direct_gap_eV": 0.7, "density_g_per_cm3": 5.58, "volume_Å3_per_atom": 37.93, "magnetic_order": "none", "formation_energy_with_spin_orbit_eV_per_atom": -0.997, "band_gap_with_spin_orbit_eV": 0.19, "least_direct_gap_with_spin_orbit_eV": 0.65, "dimensions_of_bonding": 3, "is_polar": true, "nearest_neighbours_Å": {"Sn–Sb": 2.85, "Ba–Sb": 3.46}, "neighbours": {"Ba1": "5 Sb (2 at 3.50, 2 at 3.65 and 1 at 3.70 Å), 4 Sn (2 at 3.59 and 2 at 4.17 Å) and 2 Ba at 3.98 Å", "Ba2": "6 Sb at 3.46 to 3.84 Å", "Sn": "3 Sb (1 at 2.85 and 2 at 2.95 Å) and 6 Ba (2 at 3.59 and 4 at 4.17 Å) [1 more Ba at 4.46 Å]", "Sb1": "2 Sn at 2.95 Å (102° apart) and 5 Ba at 3.53 to 3.84 Å", "Sb2": "1 Sn at 2.85 Å and 6 Ba (2 at 3.46, 2 at 3.50 and 2 at 3.65 Å)"}, "lowest_mixture_of_other_formulas": [{"formula": "Ba5Sn2Sb6", "space_group": "Pbam", "share_of_atoms": 0.743, "formation_energy_eV_per_atom": -0.99, "structure_is_by_analogy": true}, {"formula": "Ba5Sb4", "space_group": "Cmce", "share_of_atoms": 0.129, "formation_energy_eV_per_atom": -1.316, "structure_is_from": "the Materials Project"}, {"formula": "BaSn2", "space_group": "P-3m1", "share_of_atoms": 0.129, "formation_energy_eV_per_atom": -0.726, "structure_is_from": "the Materials Project"}], "energy_above_that_mixture_meV_per_atom": 3}, "notes_on_the_results": {"notes": ["With a gap as narrow as this crystal's, r²SCAN+rVV10 can put the wrong valley lowest, as it does in Ge.", "The relaxed crystal is itself among the listed phases, one from Alexandria.", "No moments survive from a start with parallel spins.", "The band gap is indirect, from a point near k = (0.09, 1, 0) to a point near k = (0, 0, 0.46). The least direct gap lies at a point near k = (0, 1, 0.3). Here k is in the reciprocal axes of the conventional cell.", "In r²SCAN+rVV10, a gap as narrow as this crystal's is often half the real one, or less."]}, "run_times": {"relaxation_and_ground_state": ["The learned potential PET-MAD, first guess at the structure, which DFT may not use (10 atoms): 10 s on 4 vCPUs (AMD EPYC).", "r²SCAN+rVV10 single point, 2 runs (10 atoms, 36 k-points): 14 s and 29 s (spin-polarised) on 4 vCPUs (AMD EPYC).", "r²SCAN+rVV10 relaxation, 2 runs (10 atoms): 13 s (135 k-points, 2 steps) and 25 s (60 k-points, 8 steps) on 16 vCPUs (AMD EPYC).", "r²SCAN+rVV10 single point with band energies (10 atoms, 60 k-points, bands at 64 k-points): 16 s on 16 vCPUs (AMD EPYC).", "r²SCAN+rVV10 single point with band energies, 3 runs (10 atoms, 60 k-points): from 21 s (bands at 10 k-points) to 26 s (bands at 24 k-points) on 4 vCPUs (AMD EPYC), summing to 69 s.", "r²SCAN+rVV10+SOC single point with band energies (10 atoms, 36 k-points, bands at 13 k-points): 24 s on 16 vCPUs (AMD EPYC).", "Together these used 29 vCPU-minutes."]}}